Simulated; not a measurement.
{"material": "amorphous Zr₅₀La₃₄Ge₁₆ oxide", "family": "optical oxide films and glasses", "design": {"base": "Zr", "second": "La", "second_percent": 34, "third": "Ge", "third_percent": 16, "fourth": null, "fourth_percent": 0}, "nominal_atomic_percent": {"Ge": 5.65, "La": 12.01, "O": 64.66, "Zr": 17.67}, "method": "One cell of this glass, which learned potentials quenched from the melt and DFT then relaxed. One cell's values scatter about the glass's. Springs kept the hot anions from pairing. So fast a quench leaves more disorder than a real glass has, and the composition may really crystallise or unmix. VASP then calculated the cells in r²SCAN+rVV10 at one k-point, without spin. A cell counts as relaxed if no force is over 0.15 eV/Å. A learned potential proposes how the ions follow a strain or a field, and directions in which it slides are pinned. That can leave one cell's modulus a fifth too high. The moduli are Voigt's averages, an upper bound. Neighbours are counted within 1.32 times the cation's usual distance to its three nearest anions, and their means are over the cations. The mean bond length averages each kind of bond's median. The formation energy is from the elements' crystals and molecules, whose runs had their own cutoff and k-meshes, with no correction. The electrons' responses are plain r²SCAN's. The spectrum is of independent electrons on a finer mesh, with the empty bands raised by HSE06's shift. Tauc's line is fitted where α is 30,000 to 200,000 per cm, and no gap is given where it ends well below the cells' lowest transitions. The index is at 633 nm, from ε∞ in a finite field, with that spectrum's dispersion.", "check_against_measurements": {"summary": "Against measurements on dense films and bulk glasses of oxides and oxynitrides, this method's mean error, and its root-mean-square error in a change, were: density 1% low and 5% (45 cases); Young's modulus 18% low and 21% (29 cases); index 1% high and 3% (34 cases); dielectric constant κ 3% low and 37% (76 cases); Tauc gap 13% low and 23% (31 cases, and 1 with no value). Over amorphous materials of all sorts, they were 1% high and 2% for 50 bond lengths, and 1% high and 13% for 53 coordination numbers. No formation energy or thermal conductivity was compared.", "properties": {"density": {"bar": "met", "least_change_taken_as_resolved": "12%"}, "Young's modulus": {"bar": "missed, with an error in a change of 21% (23% among films), against a bar of 11% and 64% for predicting no change", "least_change_taken_as_resolved": "26%"}, "refractive index": {"bar": "missed, with an error in a change of 4.1% among films, against a bar of 3.5% and 19% for predicting no change", "least_change_taken_as_resolved": "7%"}, "dielectric constant κ": {"bar": "missed, with an error in a change of 37% (45% among films), against a bar of 15% and 90% for predicting no change", "least_change_taken_as_resolved": "57%"}, "Tauc gap": {"bar": "missed, with an error in a change of 23%, against a bar of 9% and 39% for predicting no change", "least_change_taken_as_resolved": "26%"}, "mean bond length": {"bar": "missed, with an error in a change of 2.7% among films, against a bar of 2% and 22% for predicting no change", "least_change_taken_as_resolved": "4%"}, "mean coordination number": {"bar": "missed, with an error in a change of 13% (15% among films), against a bar of 10% and 69% for predicting no change", "least_change_taken_as_resolved": "17%"}}}, "known_limit": "In the comparison with measurements, five of nine films with much La or Zr had a calculated κ of 1.6 to 1.8 times the measured one, though two of LaLuO₃ had a third too little. So a rise in κ that comes from adding either may not be real.", "atoms_in_the_cell": {"Ge": 6, "La": 12, "O": 64, "Zr": 17}, "density_g_per_cm3": 5.456, "youngs_modulus_gpa": 106.709, "mean_coordination": 6.2, "mean_bond_length_angstrom": 2.238, "formation_energy_ev_per_atom": -3.379, "bulk_modulus_gpa": 91.122, "shear_modulus_gpa": 40.89, "failures": [], "structure_from_the_learned_potential": {"cubic_cell_side_angstrom": 11.269, "positions_angstrom": {"Ge": [[1.483, 2.098, 2.066], [4.656, 3.367, 10.86], [6.762, 3.133, 1.929], [0.765, 0.849, 4.623], [1.924, 4.363, 9.498], [10.257, 7.218, 1.145]], "La": [[7.411, 8.925, 9.547], [5.507, 6.689, 0.565], [0.095, 8.17, 3.935], [2.06, 5.319, 1.536], [10.37, 4.141, 6.035], [2.772, 9.853, 6.097], [10.436, 2.897, 10.39], [2.646, 3.18, 6.145], [5.192, 5.985, 4.274], [5.195, 0.724, 8.273], [4.396, 1.46, 3.682], [8.888, 1.11, 3.562]], "O": [[9.518, 5.675, 1.439], [9.951, 8.446, 8.43], [2.995, 1.078, 7.415], [6.863, 4.838, 2.154], [3.117, 4.212, 10.871], [4.226, 1.882, 10.108], [0.576, 7.083, 1.888], [7.068, 8.44, 0.676], [8.425, 1.909, 5.767], [2.838, 7.764, 8.309], [1.03, 10.311, 8.054], [8.161, 10.898, 1.917], [1.482, 5.071, 5.537], [4.741, 3.651, 5.139], [4.647, 10.185, 4.609], [9.567, 8.42, 2.268], [7.707, 6.735, 9.538], [10.065, 2.79, 7.949], [0.231, 1.105, 2.936], [9.447, 8.575, 5.591], [7.546, 10.193, 4.279], [2.725, 4.873, 8.039], [9.866, 11.065, 7.942], [11.139, 10.677, 5.06], [0.684, 3.197, 1.02], [9.922, 6.115, 4.625], [7.373, 4.867, 5.088], [7.196, 10.976, 7.58], [5.461, 8.067, 2.789], [5.195, 2.676, 1.174], [5.899, 4.467, 10.379], [8.711, 5.754, 7.33], [0.471, 2.223, 5.62], [3.717, 7.113, 5.951], [6.089, 11.151, 10.615], [4.758, 9.736, 7.284], [5.78, 5.781, 7.603], [6.698, 2.33, 3.508], [8.4, 1.623, 9.822], [3.202, 6.876, 0.06], [0.912, 8.247, 6.189], [4.135, 5.634, 2.354], [6.644, 8.158, 6.432], [6.874, 2.977, 7.741], [1.408, 2.724, 9.15], [8.988, 10.283, 10.647], [0.17, 0.516, 10.239], [2.468, 0.562, 4.709], [3.739, 9.474, 0.748], [5.132, 8.068, 9.644], [3.311, 10.759, 9.788], [0.053, 5.917, 7.712], [9.063, 4.629, 9.741], [5.643, 1.105, 5.826], [9.468, 3.473, 3.692], [7.595, 7.102, 3.767], [2.324, 8.933, 3.734], [2.436, 3.004, 3.231], [2.663, 1.025, 1.314], [10.132, 7.686, 10.763], [8.102, 2.291, 1.194], [0.569, 5.179, 10.245], [5.056, 11.135, 2.151], [1.129, 9.05, 10.652]], "Zr": [[6.335, 10.243, 5.829], [7.831, 0.457, 0.111], [7.571, 8.939, 2.543], [10.818, 9.863, 9.875], [8.246, 6.999, 5.741], [4.215, 0.139, 0.322], [4.024, 9.383, 2.814], [6.645, 3.016, 5.699], [9.976, 6.312, 9.149], [4.875, 7.575, 7.619], [7.208, 4.938, 8.714], [8.719, 5.206, 3.224], [10.619, 9.583, 6.857], [1.807, 6.514, 6.898], [2.986, 8.502, 10.255], [1.824, 0.653, 9.024], [8.688, 1.395, 7.798]]}}, "structure_relaxed_by_dft": {"cubic_cell_side_angstrom": 11.249, "positions_angstrom": {"Ge": [[1.541, 2.088, 2.093], [4.648, 3.346, 10.86], [6.786, 3.123, 1.938], [0.754, 0.83, 4.616], [1.924, 4.376, 9.481], [10.203, 7.221, 1.135]], "La": [[7.381, 8.934, 9.512], [5.458, 6.689, 0.537], [0.054, 8.208, 3.92], [2.02, 5.352, 1.504], [10.343, 4.135, 6.018], [2.777, 9.811, 6.112], [10.422, 2.908, 10.418], [2.645, 3.172, 6.062], [5.183, 5.954, 4.23], [5.196, 0.739, 8.253], [4.432, 1.374, 3.683], [8.912, 1.084, 3.574]], "O": [[9.501, 5.65, 1.406], [9.9, 8.458, 8.417], [3.007, 1.121, 7.402], [6.839, 4.836, 2.166], [3.141, 4.248, 10.844], [4.172, 1.868, 10.103], [0.543, 7.106, 1.887], [7.031, 8.444, 0.662], [8.441, 1.905, 5.771], [2.818, 7.772, 8.255], [1.037, 10.328, 8.007], [8.176, 10.878, 1.911], [1.452, 5.067, 5.495], [4.763, 3.627, 5.123], [4.653, 10.139, 4.586], [9.482, 8.398, 2.266], [7.692, 6.723, 9.492], [10.056, 2.805, 7.958], [0.245, 1.111, 2.92], [9.402, 8.567, 5.601], [7.541, 10.209, 4.275], [2.714, 4.871, 8.003], [9.866, 11.058, 7.977], [11.001, 10.686, 5.007], [0.768, 3.199, 1.03], [9.904, 6.132, 4.608], [7.394, 4.855, 5.09], [7.209, 10.933, 7.588], [5.43, 8.02, 2.753], [5.234, 2.613, 1.164], [5.911, 4.438, 10.387], [8.711, 5.709, 7.321], [0.465, 2.21, 5.611], [3.726, 7.09, 5.921], [6.079, 11.139, 10.557], [4.768, 9.719, 7.29], [5.783, 5.738, 7.578], [6.705, 2.306, 3.513], [8.39, 1.64, 9.826], [3.136, 6.88, 0.036], [0.887, 8.248, 6.169], [4.108, 5.61, 2.316], [6.645, 8.136, 6.461], [6.859, 2.938, 7.732], [1.389, 2.734, 9.169], [8.947, 10.289, 10.632], [0.171, 0.54, 10.233], [2.449, 0.5, 4.704], [3.735, 9.431, 0.735], [5.103, 8.02, 9.619], [3.308, 10.741, 9.762], [0.054, 5.931, 7.7], [9.049, 4.625, 9.741], [5.663, 1.076, 5.809], [9.441, 3.485, 3.68], [7.542, 7.09, 3.785], [2.295, 8.897, 3.726], [2.489, 2.941, 3.305], [2.718, 0.98, 1.383], [10.091, 7.707, 10.736], [8.147, 2.298, 1.209], [0.57, 5.2, 10.24], [5.127, 11.042, 2.123], [1.117, 9.078, 10.635]], "Zr": [[6.339, 10.217, 5.838], [7.799, 0.48, 0.125], [7.498, 8.953, 2.538], [10.771, 9.884, 9.861], [8.227, 6.967, 5.752], [4.232, 0.114, 0.315], [3.989, 9.334, 2.799], [6.656, 3.01, 5.681], [9.943, 6.314, 9.14], [4.872, 7.527, 7.601], [7.202, 4.897, 8.724], [8.709, 5.222, 3.209], [10.586, 9.581, 6.849], [1.788, 6.5, 6.862], [2.953, 8.507, 10.205], [1.83, 0.685, 9.011], [8.691, 1.411, 7.804]]}}, "run_times": ["melt and quench on the learned potential PET-MAD-S 1.6 (with VASP's single points, to correct its pressure), 6 runs (99 to 102 atoms): 5,874 to 9,564 s each on 4 vCPUs (AMD EPYC, Intel Xeon).", "r²SCAN+rVV10 relaxation in VASP, 6 runs (99 to 102 atoms): 612 to 2,070 s each on 16 vCPUs (AMD EPYC, Intel Xeon).", "r²SCAN response to a field in VASP, 4 runs (99 to 102 atoms): 3,544 to 5,866 s each on 16 vCPUs (AMD EPYC).", "r²SCAN+rVV10 force constants in VASP, 4 runs (99 to 102 atoms): 1,568 to 2,455 s each on 16 vCPUs (AMD EPYC, Intel Xeon).", "r²SCAN+rVV10 elastic constants in VASP, 6 runs (99 to 102 atoms): 2,289 to 7,631 s each on 16 vCPUs (AMD EPYC).", "HSE06 levels in VASP, 4 runs (99 to 102 atoms): 331 to 592 s each on 16 vCPUs (AMD EPYC, Intel Xeon).", "r²SCAN optical spectrum in VASP, 4 runs (99 to 102 atoms): 882 to 1,525 s each on 16 vCPUs (AMD EPYC, Intel Xeon)."]}